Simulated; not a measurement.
{"formula": "NdBi2O4I", "space_group": "P4/mmm", "property": "point defect", "of": {"defect": "Sn on Bi's site"}, "method": {"name": "HSE06 supercell at one k-point, with the atoms held where r²SCAN left them after a search in PBEsol, and corrected for its size", "program": "VASP 6.6.1, with our DFT code for the band gap and the permittivities, and pydefect 0.10.1 for the correction"}, "notes": ["Charges from +1 to −1 were calculated, in a supercell of 64 atoms whose images lie 11.3 Å apart. There, at one mean-value k-point, away from Γ, VASP relaxed eight defect structures with PBEsol, and then, with r²SCAN, the best at each charge that the defect held. A relaxation stops, often at its first step in the second functional, once it is predicted to gain under 4 meV more in the first or 8 meV in the second, and that gain is counted. One that runs out of steps may have up to 50 meV left. The size correction (after Kumagai and Oba) uses a static permittivity of 17 to 37 by axis.", "Only the nearest neighbours are listed, so longer bonds may be left out.", "The remaining notes are on the crystal's structure and ground state.", "Nd is calculated as trivalent, with its 4f electrons held in the core, so their moment and levels are left out. Its PAW file is pslibrary's, regenerated with an added f projector that was set by agreement with VASP.", "The gap in r²SCAN is typically 20 to 30% too narrow, by our tests.", "With spin–orbit coupling a gap in r²SCAN is usually too narrow, so it needn't be nearer the real one than the gap without.", "The ground state's values with spin–orbit coupling are our DFT code's without it, plus the changes that VASP finds in r²SCAN, since our DFT code can't add it with our PAW files that hold 4f electrons in the core."], "caution": "Some of these results are doubtful; see the notes after them.", "values": {"host_band_gap_eV": 2.04, "stable_charges": [1, 0, -1], "transition_levels": [{"charges": "+1/0", "above_valence_band_eV": 0.95, "below_conduction_band_eV": 1.1}, {"charges": "0/-1", "above_valence_band_eV": 1.18, "below_conduction_band_eV": 0.87}]}, "structure": {"cell": {"a": 3.978, "c": 9.744}, "sites": [["Nd", "1a", 0, 0, 0], ["Bi", "2h", 0.5, 0.5, 0.2587], ["O", "4i", 0, 0.5, 0.1499], ["I", "1b", 0, 0, 0.5]], "relaxed_in": "r²SCAN", "starting_structure": "a measured one from the Crystallography Open Database"}, "ground_state": {"method": "r²SCAN", "program": "our DFT code", "energy_above_hull_meV_per_atom": 0, "magnetic_order_without_4f_moments": "none"}, "notes_on_the_results": {"notes": ["VASP then ran HSE06 on three of the defect's structures and on the perfect cell, with the atoms held. Those are the states that were stable in r²SCAN or might become so, and the hybrid hasn't tested any other charge. The valence-band top is the perfect cell's highest level, moved by r²SCAN's step from its k-point to the true top, and the gap of 2.0 eV is HSE06's by our DFT code. These values leave out spin–orbit coupling, which narrows the ground state's gap by 0.34 eV. The 4f electrons of Nd are held in the core, so any band edge, level or trapping that they would bring is left out.", "As the Fermi level rises through the gap, the defect's charge goes from +1 to 0, then −1. (+1/0) lies 0.95 eV above the valence-band top and 1.10 eV below the conduction-band bottom. (0/−1) lies 1.18 eV above the valence-band top and 0.87 eV below the conduction-band bottom.", "Counting from the valence-band top, the study from r²SCAN's energies, in the same gap, has (+1/0) at 0.98 eV; (0/−1) at 1.28 eV.", "At a charge of −1, it has 4 O at 2.27 to 2.30 Å, where Bi had 4 O at 2.25 Å. At a charge of 0, with one unpaired electron and 47% of the atoms' spin on one Sn, it has 4 O at 2.15 Å, where Bi had 4 O at 2.25 Å. At a charge of +1, it has 4 O at 2.05 Å, where Bi had 4 O at 2.25 Å, and lies 0.3 Å off the site.", "The charge 0 is stable by only 0.11 eV, which is within this method's error, so it may not be stable at all.", "The remaining notes are on the crystal's structure and ground state.", "The ground state's band edges weren't searched for again with spin–orbit coupling, so its gap with that may be too wide."], "on_the_method": {"known_error": "Twenty donors' levels were 0.13 eV from measured ones on average, but the eight deeper than 0.1 eV were 0.3 off and the worst 1.2."}}, "run_times": {"this_property": ["Our DFT code, r²SCAN single point, 2 runs (8 atoms): 6 s (64 k-points) and 10 s (256 k-points) on 4 vCPUs (Intel Xeon).", "Our DFT code, HSE06 single point with band energies (8 atoms, 64 k-points, bands at 1 k-point): 30 s on 16 vCPUs (Intel Xeon).", "Our DFT code, r²SCAN single point with band energies (8 atoms, 150 k-points, bands at 4 k-points): 7 s on 4 vCPUs (Intel Xeon).", "Our DFT code, r²SCAN DFPT Γ-point phonons, permittivity and Born charges with their ground state (8 atoms, 100 k-points, 400-point k-mesh for the field's response in a reduced basis, 864-point k-mesh for the sum of the electric susceptibility): 2.0 min on 16 vCPUs (AMD EPYC).", "pydefect, finite-size charge corrections, 9 runs: 2 to 3 s each on 4 vCPUs, summing to 24 s.", "Its runs, timed or not, include those on the perfect crystal, and the semilocal search for the defect's structures."]}}